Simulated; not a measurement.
{"formula": "Ce4IrBr5", "space_group": "C2/m", "property": "electric field gradients and quadrupole couplings", "method": {"name": "r²SCAN+U (U = 1 eV on Ce)", "program": "dft", "known_error": "These runs use the DFT code's usual PAW data, as the ground state did."}, "notes": ["The gradients are for atoms at rest. Vzz is the tensor's principal value of largest size. A coupling is the size of eQVzz/h, for the isotope's tabulated quadrupole moment Q (Stone, IAEA, INDC(NDS)-0833, 2021). A site's number counts its element's sites in the structure's order.", "Spin–orbit coupling is left out, which can move the gradients at and beside Ce and Ir. In our tests it moved some heavy elements' by next to nothing, and Bi's in Bi₂Se₃ by over half.", "The gradients are those of the magnetic state, whose order, uneven filling of the orbitals or slight distortion can give a site a gradient or an asymmetry that the structure's symmetry forbids. Where it makes a site's atoms differ, the largest is given. An NQR line leaves out the hyperfine field of that order, which would split it.", "The remaining notes are on the crystal's structure and ground state.", "r²SCAN+U can choose the wrong magnetic order, or give one to a crystal that really has none."], "caution": "The crystal's structure or ground state is in some doubt; see the notes after the results.", "values": {"sites": {"Ce1": {"Vzz_1e21_V_per_m2": null}, "Ce2": {"Vzz_1e21_V_per_m2": null}, "Ir": {"Vzz_1e21_V_per_m2": 45.6, "asymmetry": 0.2, "Vzz_axis": "towards a neighbouring Ce", "isotope": "191Ir", "quadrupole_coupling_size_MHz": 900, "highest_NQR_line_MHz": 453}, "Br1": {"Vzz_1e21_V_per_m2": -9.23, "asymmetry": 0.43, "isotope": "79Br", "quadrupole_coupling_size_MHz": 68.9, "highest_NQR_line_MHz": 35.5}, "Br2": {"Vzz_1e21_V_per_m2": -2.25, "asymmetry": 0.35, "isotope": "79Br", "quadrupole_coupling_size_MHz": 16.8, "highest_NQR_line_MHz": 8.56}, "Br3": {"Vzz_1e21_V_per_m2": 3.66, "asymmetry": 0.17, "isotope": "79Br", "quadrupole_coupling_size_MHz": 27.3, "highest_NQR_line_MHz": 13.7}}}, "structure": {"cell": {"a": 18.79, "b": 4.333, "c": 8.787, "beta": 105.41}, "sites": [["Ce", "4i", 0.1484, 0, 0.0865], ["Ce", "4i", 0.4983, 0, 0.776], ["Ir", "2a", 0, 0, 0], ["Br", "2c", 0, 0, 0.5], ["Br", "4i", 0.3284, 0, 0.6621], ["Br", "4i", 0.3284, 0, 0.1517]], "relaxed_in": "r²SCAN+U (U = 1 eV on Ce)", "starting_structure": "a calculated one from the Open Quantum Materials Database"}, "ground_state": {"method": "r²SCAN+U", "program": "dft", "energy_above_hull_meV_per_atom": 5, "magnetic_order": "ferromagnetic", "kind_of_order_is_decided_in_this_method": false}, "notes_on_the_results": {"notes": ["In 10²¹ V/m², Vzz comes out as −3.6 (asymmetry 0.79) at Ce1 and +9.03 (asymmetry 0.03) at Ce2. That isn't given as a value, since the f shell may be partly filled, and this calculation can't be relied on for which of its orbitals are filled.", "The gradient at Ir is less sure than the known error says.", "At Br1, Br2 and Br3, a coarser mesh of k-points may change the gradient by up to a quarter, or by 0.04 × 10²¹ V/m² where it is small.", "The remaining notes are on the crystal's structure and ground state.", "The magnetic order is undecided, since the lowest states are too close to rank with confidence.", "The magnetic order is in doubt, since the runs that ranked the orders may have filled the orbitals differently.", "The electrons with a U may settle in several states, and this is the lowest that a search found in this cell.", "The crystal comes out as a metal with its U, which suits insulators: a U favours moments, and an order of charges or orbitals that would open a gap can be missed.", "The ground state leaves out spin–orbit coupling, which would change its few states at the Fermi level."]}, "run_times": {"this_property": ["r²SCAN+U single point with electric field gradients (10 atoms, 1,280 k-points, spin-polarised): 20 min on 16 vCPUs (Intel Xeon).", "r²SCAN+U single point with electric field gradients on a coarser k-mesh as a check (10 atoms, 600 k-points, spin-polarised): 11 min on 16 vCPUs (Intel Xeon).", "Together these used 8.4 vCPU-hours."]}}